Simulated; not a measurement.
{"formula": "HfTi4Rh5", "space_group": "P4/mmm", "property": "orbital make-up of the electronic states", "method": {"name": "r²SCAN, with Löwdin's projections of the states", "program": "our DFT code", "known_error": "In our tests on 61 crystals, our DFT code and VASP agreed within 0.05 eV on a centre and 1 point on a share nine times in ten, but another choice of orbitals often changes a share by 10 to 60% of itself, and typically moves a centre by 0.1 eV, or by 0.3 for an early metal's d and 0.7 for a metal's p."}, "notes": ["Our DFT code projects the states on free atoms' orbitals, made orthogonal by Löwdin's method, and our own script averages over energy, so counts and shares are approximate.", "A shell's centre is the mean energy of the middle 80% of its filled states, over all its element's atoms, and its marks are the means around their 10% and 90% points. Its count includes its share of the bonds, so a formally empty shell has one too.", "Energies are from the Fermi level, and states are counted down to −12 eV, or −17 for Hf 5d and Ti 3d. A shell may have gaps between its marks, so its centre is a mean and needn't be a level. Weight in a distant band can pull a mark far out, and the centre too.", "Densities of states are of both spins, and are converged to about 5%, except beside narrow peaks and in dips. Those at the Fermi level are averaged over about 0.1 eV, so beside a steep edge they take in its tail.", "The rest of the states lies in shells that aren't named, such as most elements' outer s, or in no orbital, as between the atoms. Most metals' empty p shells aren't projected on, so their neighbours' counts and shares take in part of that weight.", "These states are calculated without spin–orbit coupling, which would split Hf 5d."], "values": {"filled_shells": {"Hf 5d": {"electrons_per_atom": 2.9, "centre_eV": -2.69, "lower_mark_eV": -4.9, "upper_mark_eV": -0.4}, "Ti 3d": {"electrons_per_atom": 2.7, "centre_eV": -2.95, "lower_mark_eV": -5.0, "upper_mark_eV": -0.4}, "Rh 4d": {"electrons_per_atom": 8.3, "centre_eV": -3.61, "lower_mark_eV": -5.0, "upper_mark_eV": -1.9}}, "states_at_the_fermi_level_per_eV_per_atom": 1.09, "mean_states_per_eV_per_atom_in_ranges_from_the_fermi_level": {"−1.5 to 0 eV": 0.47, "−0.3 to 0 eV": 0.76, "0 to 0.3 eV": 1.53, "0 to 1.5 eV": 1.62}, "shares_at_the_fermi_level_percent": {"Ti 3d": 50, "Rh 4d": 33, "Hf 5d": 9, "the rest": 8}, "states_at_the_fermi_level_per_eV_per_atom_of_its_element": {"Hf 5d": 0.98, "Ti 3d": 1.36, "Rh 4d": 0.71}}, "structure": {"cell": {"a": 3.057, "c": 16.275}, "sites": [["Hf", "1a", 0, 0, 0], ["Ti", "2g", 0, 0, 0.21], ["Ti", "2g", 0, 0, 0.4042], ["Rh", "1d", 0.5, 0.5, 0.5], ["Rh", "2h", 0.5, 0.5, 0.119], ["Rh", "2h", 0.5, 0.5, 0.3081]], "relaxed_in": "r²SCAN", "starting_structure": "a calculated one from the Alexandria database"}, "ground_state": {"method": "r²SCAN", "program": "our DFT code", "energy_above_hull_meV_per_atom": 44, "magnetic_order": "none"}, "notes_on_the_results": {"notes": ["Within 1.5 eV of the Fermi level the density of states, per eV and atom and averaged over about 0.1 eV, is highest (2.06) at +1.00 eV. Within 1.5 eV of the Fermi level it is lowest (0.26) at −1.15 eV."]}, "run_times": {"this_property": ["Our DFT code, r²SCAN single point with density of states (10 atoms, 432 k-points, 1,764-point k-mesh for the density of states): 22 s on 16 vCPUs (AMD EPYC)."]}}